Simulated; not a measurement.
{"property": "capture of carriers at a defect's level", "host": "crystalline InGaZnO₄, with Ga and Zn ordered in rows", "formula": "InGaZnO4", "space_group": "P2/m", "defect": "a vacancy of O next to a vacancy of O", "symbol": "v_O–v_O", "level": "(+3/+2)", "lies_on": "site 2 of O's 4 kinds (1 Ga and 3 In at a mean 2.15 Å in the crystal) and site 2 of O's 4 kinds (1 Ga and 3 In at a mean 2.15 Å in the crystal)", "series": ["Capture at the levels of v_O–v_O in crystalline InGaZnO₄, with Ga and Zn ordered in rows", "Capture at the (+3/+2) level of v_O in crystalline InGaZnO₄, with Ga and Zn ordered in rows, alone and with a neighbouring defect"], "method": "Every value is calculated by DFT, and not measured, in our plane-wave PAW DFT code. Each is under its method's name: the screened hybrid HSE06; DD-r²SCAN, which is r²SCAN with a share of 1/ε∞ = 0.247 of unscreened exact exchange; the middle-range hybrid HISS; or plain r²SCAN, whose gap is too narrow. The cell has 168 sites, on r²SCAN's lattice, with one mean-value k-point and smooth cutoffs centred on 510 eV (HSE06 and HISS) and 540 eV (DD-r²SCAN and r²SCAN). Each charge's start came from a search of many sites, shapes and spins in r²SCAN and HSE06, on an earlier build. HSE06 relaxed those starts. To find two states that a downhill path joins, one charge's structure is then given the other charge and relaxed. Each method relaxed both states at those spins, and followed each along the line through the minima, with closed shells kept unpolarised. Lower electronic states were searched for at both minima's structures, and not at the other points. The points take a looser SCF tolerance than the default, which moved a test's energy by under 0.2 meV. Where the carrier leaves its orbital on the defect, the difference of the two curves is extended as a straight line. Levels have Kumagai and Oba's correction (Phys. Rev. B 89, 195205), and count from that method's own band edges. The ions beyond the cell are added, as a second vibration that a point charge displaces, to the relaxation energies, Huang–Rhys factors, light, barriers and cross-sections. Cross-sections follow Alkauskas, Yan and Van de Walle (Phys. Rev. B 90, 075202), on each method's anharmonic curves. All take HSE06's electron–phonon coupling with the bands within 26 meV of the edge, uncorrected for the cell's charge, and a point charge's Sommerfeld factor at HSE06's harmonic mean mass. That analysis is by our own code. There is no spin–orbit coupling, dispersion term, vibrational entropy or narrowing of the gap by vibrations.", "lab_check": {"result": "This kind missed most of the marks that were set before it was compared with measurements. Only its levels passed. The figures are HSE06's, mostly for Si, Ge and GaN, and no gate oxide or silicon nitride was checked.", "levels": "Passed in HSE06 and DD-r²SCAN, and missed in the other two. 55 of 57 were found, and missed by 0.13 eV on average (10% of the gap), and by up to 0.67. DD-r²SCAN's missed by 0.13, HISS's by 0.18 and r²SCAN's by 0.28. Differences within a host missed by 0.14 eV, which is 90% of their mean size, though those over 0.2 eV had the right sign in 93% of pairs. The only three in oxides (Ga₂O₃ and ZnO) were all about 0.4 eV too shallow (34 to 71% of their depth). HSE06's gaps of GaN and AlN are 8% too narrow, and the other hybrids' 5 to 16% too wide. Oxides' gaps may be further off.", "relaxation_energies": "Missed. 20 were too large by 0.17 eV on average (53% of the measured mean), as an offset and not a factor, and the other hybrids' were larger still. In GaN about 0.07 eV of that comes from how the measured ones are defined. Changes within a host were good to 28%, and those over 0.1 eV had the right sign in 96% of pairs. Ten phonon energies were 37% too low, largely as they leave out the ions beyond the cell.", "light": "Missed. All 16 energies were too low, by 0.45 eV on average (17%; DD-r²SCAN's missed by 12% and HISS's by 11%) and by up to 1.3 in ZnO, though changes over 0.2 eV within a host all had the right sign. Ten widths in GaN were within 11% on average, but their order was unreliable.", "cross_sections": "Missed badly. 30 of 44 got a value. The 16 that release under three times their relaxation energy were off by a median factor of 10, and by up to 10⁵. The other 14 were off by a median factor of about 6,000, and by up to 10¹⁰ or more, nearly all too low, as were all 7 at attractive centres.", "barriers": "Missed. The cross-sections' own had a value for only 11, which missed by 0.02 eV on average, or as much as their size. Of the 16 classical barriers on the curves, 8 were under 0.1 eV, and the rest were 0.12 to 2.3 eV. So a high barrier or a small cross-section here doesn't show that the real capture is slow."}, "known_error": "A random sample, of 69 levels of 25 defects, was repeated in HSE06 in a cell about twice as large, at one k-point. In gaps over 2 eV the levels moved by 0.3% of the gap on average, the relaxation energies by 1.5% of their mean and the barriers by 5% of theirs. In narrower gaps those were 1.3%, 7% and 27%, the last mostly in a few cases. Cross-sections typically moved under twofold, but at worst by over 10⁵ (in Ge). By the later, fuller set of those repeats, about one in nine distances between the minima, and one in seven Huang–Rhys factors, moved by 10% or more. Searching 26 crossings in all coordinates changed their barriers by about 20% of their mean, and lowered 5 by over 0.1 eV. In a small cell, VASP's HSE06 repeated 172 sums of the two relaxation energies to 0.3% of their mean in the wider gaps, and to 0.5% in the narrower. In one more it ended in another electronic state, and was 55% higher. A barrier that rests on an extended curve is rough. Searching 61 defects again, with three times the random moves, found a lower state at 7 of their 183 stable charges (4%).", "definitions": "Q is the mass-weighted distance along the straight line from the higher charge's minimum (x = 0) to the lower's (x = 1). A charge's relaxation energy is its energy at the other's structure above its own minimum. Its phonon energy is from the cell's curvature along Q about that minimum, and its Huang–Rhys factor counts the phonons in its relaxation. A barrier on the curves is the least classical energy at which the two states meet, with the carrier at its band's edge. Tunnelling or a crossing off the line can make a real activation energy far lower, and a repulsive centre's field adds to it. Marcus's is (released − λ)²/4λ, for the mean relaxation energy λ, where the two are within twofold. A capture is inverted if it releases more than the final charge's relaxation energy. Light's energies are vertical ones, between the level and that band's edge. They're given where they lie in the gap and both charges keep the carrier on the defect, and don't show that it glows. A width is at half height, for a Gaussian. It takes one vibration along the line for all those in the cell, and so is narrower than they would give wherever soft and stiff ones both take part. A cross-section is for direct capture by many phonons alone, into one final structure, and is the coefficient over √(3kT/m), with the density-of-states mass. It leaves out capture through excited or hydrogen-like states, other vibrations, Auger capture and light, so a real one can be far larger. The carrier is taken to be in its band, though many oxides trap holes by themselves. A host's atom between the sites, with an empty site beside it, has sometimes just swung aside by about 1 Å, with its bonds whole. A small v is a vacancy.", "notes_with_values_in_HSE06_unless_they_name_another_method": ["Some of these results are doubtful; see the notes after them."], "band_gap_eV": {"HSE06": 3.02, "DD-r²SCAN": 4.08, "HISS": 4.04, "r²SCAN": 1.79}, "level_above_valence_band_eV": {"HSE06": 1.49, "DD-r²SCAN": 2.05, "HISS": 2.07, "r²SCAN": 0.6}, "distance_between_the_minima_u½Å": {"HSE06": 4.94, "DD-r²SCAN": 5.47, "HISS": 5.49, "r²SCAN": 4.13}, "longest_move_of_an_atom_Å": {"HSE06": 0.21, "DD-r²SCAN": 0.21, "HISS": 0.22, "r²SCAN": 0.19}, "part_of_each_relaxation_energy_from_ions_beyond_the_cell_eV": 0.26, "states": [{"charge": 3, "net_spin_μB": 1, "structure_in_HSE06": "A 4-fold site of O is empty. A 4-fold site of O is empty. The two empty sites are 2.95 Å apart.", "relaxation_energy_eV": {"HSE06": 1.02, "DD-r²SCAN": 1.1, "HISS": 1.18, "r²SCAN": 0.85}, "phonon_energy_meV": {"HSE06": 16, "DD-r²SCAN": 15, "HISS": 16, "r²SCAN": 17}, "Huang_Rhys_factor": {"HSE06": 52.0, "DD-r²SCAN": 59.0, "HISS": 63.0, "r²SCAN": 39.0}}, {"charge": 2, "net_spin_μB": 0, "structure_in_HSE06": "A 4-fold site of O is empty. A 4-fold site of O is empty. The two empty sites are 2.95 Å apart.", "relaxation_energy_eV": {"HSE06": 0.9, "DD-r²SCAN": 0.99, "HISS": 1.09, "r²SCAN": 0.77}, "phonon_energy_meV": {"HSE06": 17, "DD-r²SCAN": 16, "HISS": 17, "r²SCAN": 18}, "Huang_Rhys_factor": {"HSE06": 42.0, "DD-r²SCAN": 50.0, "HISS": 53.0, "r²SCAN": 32.0}}], "electron_capture": {"reaction": "v_O–v_O(+3) + e⁻ → v_O–v_O(+2)", "centre": "attractive", "energy_released_eV": {"HSE06": 1.53, "DD-r²SCAN": 2.03, "HISS": 1.98, "r²SCAN": 1.19}, "barrier_rests_on_an_extended_curve_in": "DD-r²SCAN and HISS", "barrier_on_the_curves_eV": {"r²SCAN": 0.09}, "Marcus's_barrier_eV": {"HSE06": 0.08, "DD-r²SCAN": 0.23, "HISS": 0.16, "r²SCAN": 0.05}, "emitted_light_eV": {"HSE06": 0.62, "DD-r²SCAN": 1.04, "HISS": 0.89, "r²SCAN": 0.43}, "its_width_at_0_K_eV": {"HSE06": 0.37, "DD-r²SCAN": 0.38, "HISS": 0.39}, "absorbed_light_that_frees_the_carrier_eV": {"HSE06": 2.55, "DD-r²SCAN": 3.12, "HISS": 3.16}, "doubts_on_the_cross_section": "A value over 1.7e-13 cm² passes what s-wave scattering allows at 300 K, so it only shows that the capture is very fast.", "direct_multiphonon_cross_section_at_300_K_cm²": {"HSE06": 1.5e-13, "DD-r²SCAN": 5.5e-16, "HISS": 1e-14, "r²SCAN": 8.1e-13}, "its_range_among_the_hybrids_in_decades": 2.4, "in_HSE06": {"coupling_eV_per_u½Å": 0.1, "coupling_taken_at": "v_O–v_O(+2)", "Sommerfeld_factor_at_300_K": 21.0, "coefficient_at_300_K_cm³_per_s": 3.5e-06, "cross_section_cm²": {"150 K": 1.1e-13, "450 K": 2.3e-13}, "its_activation_energy_near_300_K_eV": 0.02}}, "hole_capture": {"reaction": "v_O–v_O(+2) + h⁺ → v_O–v_O(+3)", "centre": "repulsive", "energy_released_eV": {"HSE06": 1.49, "DD-r²SCAN": 2.05, "HISS": 2.07, "r²SCAN": 0.6}, "barrier_on_the_curves_eV": {"HSE06": 0.06, "r²SCAN": 0.02}, "Marcus's_barrier_eV": {"HSE06": 0.07, "DD-r²SCAN": 0.24, "HISS": 0.19, "r²SCAN": 0.01}, "emitted_light_eV": {"HSE06": 0.47, "DD-r²SCAN": 0.96, "HISS": 0.88}, "its_width_at_0_K_eV": {"DD-r²SCAN": 0.41, "HISS": 0.43}, "absorbed_light_that_frees_the_carrier_eV": {"HSE06": 2.39, "DD-r²SCAN": 3.04, "HISS": 3.15, "r²SCAN": 1.36}, "doubts_on_the_cross_section": "The coupling along the line is very weak, as it is where symmetry forbids it, so other vibrations, or a band just past the edge, may carry the capture. With the coupling at v_O–v_O(+2) instead, HSE06 gives 2.5e-24 cm². A point charge overstates the repulsion of so heavy or weakly screened a carrier.", "direct_multiphonon_cross_section_at_300_K_cm²": {"HSE06": 4e-23, "DD-r²SCAN": "under 1e-24", "HISS": 1.4e-24, "r²SCAN": 5.8e-23}, "in_HSE06": {"coupling_eV_per_u½Å": 0.0012, "coupling_taken_at": "v_O–v_O(+3)", "Sommerfeld_factor_at_300_K": 1.3e-06, "coefficient_at_300_K_cm³_per_s": 3.2e-16, "cross_section_cm²": {"150 K": "under 1e-24", "450 K": 3.8e-22}, "its_activation_energy_near_300_K_eV": 0.16}}, "agreement_between_methods": {"the_level_lies": {"in the gap's lower half": "HSE06 and r²SCAN", "in the gap's upper half": "DD-r²SCAN and HISS"}, "the_lower_barrier_on_the_curves_is": {"the hole's": "HSE06, DD-r²SCAN, HISS and r²SCAN"}, "the_electron's_capture_is": {"inverted": "HSE06, DD-r²SCAN, HISS and r²SCAN"}, "the_hole's_capture_is": {"inverted": "HSE06, DD-r²SCAN and HISS", "not inverted": "r²SCAN"}, "range_of_λ_among_the_hybrids_as_percent_of_its_mean": 16}, "atoms_in_HSE06": {"orbital_that_takes_the_carrier": "By Löwdin's projections at x = 0.5 and one k-point, which can make like atoms differ, it has 20% on In1 (mostly p), 20% on In2 (mostly p), 8% on O7 (mostly p), 8% on O8 (mostly p), 8% on O10 (mostly p) and 8% on O9 (mostly p), and 5% on the half of the atoms that is furthest from the defect.", "bonds_and_near_distances_that_change_most_Å_from_+3_to_+2": ["In2–In1 3.513 → 3.093", "O2–In3 2.530 → 2.797", "In4–O1 2.530 → 2.796", "Ga1–In3 3.804 → 3.971", "In4–Ga2 3.805 → 3.970", "In2–O10 2.102 → 2.191", "In1–O9 2.103 → 2.191", "In2–O7 2.094 → 2.182", "O8–In1 2.094 → 2.182"], "shortest_distances_between_a_vacancy's_neighbours_Å": ["In–In 3.51 → 3.09 (3.30 in the perfect crystal)", "In–In 3.51 → 3.42 (3.32 in the perfect crystal)", "In–In 3.51 → 3.42 (3.32 in the perfect crystal)", "In–In 3.54 → 3.43 (3.32 in the perfect crystal)", "In–In 3.54 → 3.43 (3.32 in the perfect crystal)", "Ga–In 3.83 → 3.78 (3.61 in the perfect crystal)"], "columns": "atom | place at x = 0, in Å from the defect's middle | move to x = 1, in Å | moments at x = 0 and 1, in μB | Bader charges likewise", "nearest_atoms": ["Ga1 | -0.82 -0.49 3.30 | 0.00 0.00 0.04 | 0.02 0.00 | 1.94 1.93", "Ga2 | 0.82 0.49 -3.30 | 0.00 0.00 -0.04 | 0.02 0.00 | 1.94 1.93", "O1 | 2.28 1.33 -2.62 | 0.01 0.01 -0.12 | 0.01 0.00 | -1.33 -1.33", "O2 | -2.28 -1.33 2.62 | -0.01 -0.01 0.12 | 0.01 0.00 | -1.33 -1.33", "In1 | 0.87 -1.53 0.03 | -0.10 0.18 -0.01 | 0.21 0.00 | 1.62 1.39", "In2 | -0.87 1.53 -0.02 | 0.10 -0.18 0.01 | 0.21 0.00 | 1.62 1.39", "In3 | -2.64 -1.53 0.12 | -0.01 0.00 -0.15 | 0.02 0.00 | 1.95 1.93", "In4 | 2.64 1.53 -0.12 | 0.01 0.00 0.15 | 0.02 0.00 | 1.95 1.93", "O3 | 0.75 -1.41 3.03 | 0.02 0.01 0.10 | 0.01 0.00 | -1.34 -1.34", "O4 | -0.75 1.41 -3.03 | -0.02 -0.01 -0.10 | 0.01 0.00 | -1.34 -1.34", "O5 | -0.83 1.34 3.07 | 0.01 0.00 0.09 | 0.01 0.00 | -1.34 -1.34", "O6 | 0.83 -1.34 -3.07 | -0.01 0.00 -0.09 | 0.01 0.00 | -1.34 -1.34", "O7 | -2.41 0.38 -0.86 | -0.08 0.01 -0.10 | 0.08 0.00 | -1.27 -1.29", "O8 | 2.41 -0.38 0.87 | 0.08 -0.01 0.09 | 0.08 0.00 | -1.27 -1.29", "O9 | -0.88 -2.30 -0.85 | -0.04 -0.06 -0.10 | 0.08 0.00 | -1.27 -1.29", "O10 | 0.88 2.30 0.85 | 0.04 0.06 0.10 | 0.08 0.00 | -1.27 -1.29"]}, "curves_in_HSE06": {"columns": "x | Q in u½Å | the cell's energy in eV above its own minimum, of v_O–v_O(+3) | of v_O–v_O(+2). Brackets mark a point that the curve leaves out, as one charge's electrons are changing their state there or before it, and a dash one that wasn't obtained.", "points": ["-2.06 | -10.19 | 2.804 | –", "-1.48 | -7.34 | 1.381 | (2.719)", "-0.93 | -4.59 | 0.576 | (1.823)", "-0.43 | -2.14 | 0.133 | 1.162", "0.00 | 0.00 | 0.000 | 0.641", "0.25 | 1.24 | 0.046 | 0.384", "0.50 | 2.47 | 0.188 | 0.181", "0.75 | 3.71 | 0.427 | 0.048", "1.00 | 4.94 | 0.763 | 0.000", "1.43 | 7.09 | 1.580 | 0.163", "1.82 | 9.01 | (2.541) | 0.625", "2.20 | 10.87 | (3.421) | 1.430", "2.57 | 12.69 | – | 2.644"]}, "host_crystal": {"primitive_cell_Å": ["6.6346 0.0248 0.0275", "-1.6479 2.8543 0.0000", "1.6985 0.9806 8.6074"], "supercell_matrix": [[-2, -3, 1], [0, 3, -1], [-1, -3, -1]], "nearest_image_Å": 13.2, "means_over_directions_in_r²SCAN": {"optical_permittivity": 4.05, "static_permittivity": 11.9, "mean_longitudinal_optical_phonon_meV": 70}, "masses_of_one_band_and_valley_in_HSE06": {"electron": {"density_of_states": 0.25, "harmonic_mean": 0.25}, "hole": {"density_of_states": 2.1, "harmonic_mean": 1.7}}}, "notes_on_the_results": {"notes_with_values_in_HSE06_unless_they_name_another_method": ["v_O–v_O(+3) is never the lowest charge (a negative U), by at least 0.38 eV: +4 and +2 are equal at 1.86 eV from the valence band's edge, though their lowest states and its own aren't all on one kind of site.", "In HISS the charge correction of v_O–v_O(+3) is large or fits poorly, so the level is less sure."]}, "run_times": ["HSE06 relaxation and search for lower electronic states in our DFT code, 3 runs (166 atoms): 25 to 33 s each on one H200.", "HSE06 in our DFT code: both charges' relaxations, the points of both curves, and the searches for lower electronic states (166 atoms): 173 s on one H200.", "HSE06 relaxation of the perfect supercell, and band edges in the primitive cell, in our DFT code (168 atoms): 20 s on one H200.", "HSE06 electron–phonon couplings with the band edges in our DFT code (166 atoms): 151 s on one H200.", "DD-r²SCAN in our DFT code: both charges' relaxations, the points of both curves, and the searches for lower electronic states (166 atoms): 263 s on one H200.", "DD-r²SCAN relaxation of the perfect supercell, and band edges in the primitive cell, in our DFT code (168 atoms): 27 s on one H200.", "HISS in our DFT code: both charges' relaxations, the points of both curves, and the searches for lower electronic states (166 atoms): 267 s on one H200.", "HISS relaxation of the perfect supercell, and band edges in the primitive cell, in our DFT code (168 atoms): 41 s on one H200.", "r²SCAN in our DFT code: both charges' relaxations, the points of both curves, and the searches for lower electronic states (166 atoms): 622 s on 32 vCPUs (AMD EPYC).", "r²SCAN relaxation of the perfect supercell, and band edges in the primitive cell, in our DFT code (168 atoms): 18 s on 32 vCPUs (AMD EPYC)."]}